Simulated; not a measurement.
{"formula": "Eu3TcO6", "space_group": "R-3", "property": "plasma frequency and Fermi velocity", "method": {"name": "r²SCAN", "program": "The DFT code and BoltzTraP2 26.3.1", "known_error": "In our tests on 28 metals, its plasma frequencies missed the measured ones by 13% in the median and were mostly too high, most of all in the magnets Fe and FeSn, at 1.7 and 2.6 times the measured."}, "notes": ["BoltzTraP2 interpolated the bands from 342 irreducible k-points. The sums over the Fermi surface are at 300 K, without spin–orbit coupling. The plasma frequency is Drude's, unscreened. All electrons are taken to have one mean free path λ, which isn't calculated. Correlations that make electrons heavier are left out.", "r²SCAN puts europium's filled 4f states too high, so the real crystal may be a semiconductor, with no Fermi surface.", "These are the figures of the magnetic order that is given, and can change much with that order.", "The remaining notes are on the crystal's structure and ground state.", "r²SCAN can make the volume of a compound of divalent Eu 5% too small. It also binds trivalent Eu too weakly, by about 0.6 eV for each Eu atom beyond its usual error, in our test against measurement.", "r²SCAN can give a metal moments that are too large, or that the real one lacks, and can choose the wrong order."], "caution": "The crystal's structure or ground state is in some doubt; see the notes after the results.", "values": {"plasma_frequency_eV": 0.32, "rms_fermi_velocity_1e5_m_per_s": 0.22, "resistivity_times_mean_free_path_1e-16_ohm_m2": 118, "lowest_plasma_frequency_eV": 0.32, "highest_plasma_frequency_eV": 0.33, "resistivity_times_mean_free_path_along_best_axis_1e-16_ohm_m2": 116, "resistivity_times_mean_free_path_along_worst_axis_1e-16_ohm_m2": 122, "spin_polarisation_of_current_percent": 100}, "structure": {"cell": {"a": 9.671, "c": 11.073}, "sites": [["Eu", "18f", 0.0421, 0.2678, 0.2026], ["Tc", "3a", 0, 0, 0], ["Tc", "3b", 0, 0, 0.5], ["O", "18f", 0.0276, 0.1804, 0.8921], ["O", "18f", 0.0301, 0.1952, 0.4049]], "relaxed_in": "r²SCAN", "starting_structure": "a guess, made by putting other elements into another crystal's structure, and relaxing or resizing it with learned potentials"}, "ground_state": {"method": "r²SCAN", "program": "dft", "energy_above_hull_meV_per_atom": 0, "magnetic_order": "ferromagnetic", "kind_of_order_is_decided_in_this_method": false}, "notes_on_the_results": {"notes": ["The plasma frequency is 0.33 eV in the ab plane and 0.32 along c, with a root mean square of 0.32.", "The resistivity times λ is 116 × 10⁻¹⁶ Ω m² in the ab plane and 122 along c, with a harmonic mean of 118.", "The mean plasma frequency is 0.32 eV for the majority spin and 0.00 eV for the minority spin, which add in squares. In these sums the two spins have 1.20 and 0.00 states per eV and atom. With one relaxation time, the current's spin polarisation is 100%, in favour of the majority spin.", "The remaining notes are on the crystal's structure and ground state.", "Its Eu has a moment of about 6 μB, which marks it as trivalent, or nearly so. The real trivalent ion has no moment in its ground state, since its orbital moment, which is left out here, cancels its spin. r²SCAN also puts its one empty majority-spin 4f level at or just above the Fermi level, which closes any real gap or makes it far too narrow.", "The magnetic order is undecided, since the lowest states are too close to rank with confidence.", "r²SCAN puts europium's filled 4f states too high, which often closes a gap, and then makes its magnetic order unreliable. In that functional the crystal's electrons nearly fill whole bands, so the real one may well be a semiconductor."]}, "run_times": {"this_property": ["r²SCAN single point with band energies, 8 runs (20 atoms, 324 k-points, spin-polarised): from 50 s to 1.8 min (both of those: bands at 160 k-points) on 16 vCPUs, summing to 11 min.", "BoltzTraP2, band interpolation and Boltzmann transport, 3 runs (20 atoms, 10 bands): from 3 s (120 irreducible k-points) to 5 s (46 irreducible k-points) on 4 vCPUs (Intel Xeon), summing to 11 s.", "Together these used 3.0 vCPU-hours."]}}